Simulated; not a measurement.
{"formula": "C8H20NiO8", "space_group": "P-1", "property": "Bader charges", "method": {"name": "r²SCAN+rVV10, with Bader's analysis of the density", "program": "our DFT code", "known_error": "In our tests on over 100 crystals, our DFT code's and VASP's mean charges of an element differed by 0.01 e in the median, and by about 0.3 e at most, in perchlorates, where our DFT code's match a calculation with all the electrons."}, "notes": ["Sites are numbered by element in the order of the structure's list, and are given only where an element's atoms differ by 0.05 e or more.", "A Bader charge is not an oxidation state: in a salt it's usually smaller, and in an alloy it also counts how the atoms share the space.", "Our own script averages the atoms' charges, and gives any maximum of the density on a bond between two like atoms of a non-metal or metalloid to those atoms.", "The remaining notes are on the crystal's structure and ground state.", "Without a U, the gap in r²SCAN+rVV10 of a compound with moments on an open d shell can be several times too narrow.", "r²SCAN+rVV10 can choose the wrong magnetic order, or give one to a crystal that really has none."], "values": {"mean_charges_e": {"Ni": 1.36, "H": 0.26, "C": 0.43, "O": -1.25}, "charges_of_unlike_sites_e": {"H1": 0.0, "H2": 0.65, "H3": 0.03, "H4": 0.64, "H5": -0.02, "H6": 0.63, "H7": 0.02, "H8": -0.01, "H9": 0.61, "H10": 0.04, "C1": 1.67, "C2": 0.03, "C3": 0.0, "C4": 0.03}, "mean_basin_volumes_Å3": {"Ni": 8.9, "H": 4.6, "C": 7.4, "O": 15.1}}, "structure": {"cell": {"a": 4.779, "b": 6.197, "c": 10.317, "alpha": 74.31, "beta": 85.83, "gamma": 77.16}, "sites": [["Ni", "1a", 0, 0, 0], ["H", "2i", 0.0761, 0.513, 0.3861], ["H", "2i", 0.177, 0.3263, 0.8189], ["H", "2i", 0.2259, 0.0945, 0.4013], ["H", "2i", 0.2543, 0.6479, 0.951], ["H", "2i", 0.2936, 0.6944, 0.5438], ["H", "2i", 0.4217, 0.0994, 0.8351], ["H", "2i", 0.3636, 0.5663, 0.2755], ["H", "2i", 0.4127, 0.2726, 0.5673], ["H", "2i", 0.4955, 0.7558, 0.9858], ["H", "2i", 0.4706, 0.8599, 0.6989], ["C", "2i", 0.1338, 0.2437, 0.1977], ["C", "2i", 0.2965, 0.4391, 0.3608], ["C", "2i", 0.3073, 0.2201, 0.3189], ["C", "2i", 0.4903, 0.3922, 0.4805], ["O", "2i", 0.0961, 0.6096, 0.8272], ["O", "2i", 0.2138, 0.159, 0.8325], ["O", "2i", 0.2312, 0.103, 0.1255], ["O", "2i", 0.3161, 0.7112, 0.0212]], "relaxed_in": "r²SCAN+rVV10", "starting_structure": "a measured one from the Crystallography Open Database"}, "ground_state": {"method": "r²SCAN+rVV10", "program": "our DFT code", "energy_above_hull_meV_per_atom": 55, "magnetic_order": "antiferromagnetic"}, "notes_on_the_results": {"notes": ["The basins leave out 2% of the cell, where the density is under 0.001 electrons per bohr³.", "The remaining notes are on the crystal's structure and ground state.", "Its volume ends 7% smaller than in the measured structure from which it began. The calculation leaves out thermal and zero-point expansion."]}, "run_times": {"this_property": ["Our DFT code, r²SCAN+rVV10 single point with Bader charges (74 atoms, 84 k-points, spin-polarised): 1.9 min on 16 vCPUs (AMD EPYC)."]}}